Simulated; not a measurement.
{"formula": "La8Sb3Te4S", "space_group": "R-3m", "property": "relaxed structure and formation energy", "method": {"name": "r²SCAN+rVV10", "program": "dft"}, "notes": ["A learned potential took the relaxation's first steps, and DFT finished it. No distortion of lower symmetry was looked for, except any that an order of spins or orbitals brings, so the crystal may be unstable against one.", "The values with spin–orbit coupling rest on a further run, with no atom moved. All the others leave it out.", "The hull is built from a list of measured and predicted phases of these elements, in the same method. Most of those were relaxed by a learned potential and then loosely by DFT, which in a few left the potential's cell as it was.", "The states at the Fermi level are averaged over about 0.1 eV.", "A label such as La1 counts that element's sites, in the structure's order.", "The formation energy is relative to double hcp La, rhombohedral Sb, trigonal Te and orthorhombic S₈.", "Our list of phases has no other structure of this formula, so none was compared."], "structure": {"cell": {"a": 9.056, "c": 22.383}, "sites": [["La", "6c", 0, 0, 0.2476], ["La", "18h", 0.1605, 0.8395, 0.5778], ["Sb", "9d", 0.5, 0, 0.5], ["Te", "3a", 0, 0, 0], ["Te", "9e", 0.5, 0, 0], ["S", "3b", 0, 0, 0.5]], "relaxed_in": "r²SCAN+rVV10", "before_relaxation": {"source": "a calculated one from the Alexandria database", "space_group": "R-3m", "cell": {"a": 9.087, "c": 22.439}, "sites": [["La", "6c", 0, 0, 0.2478], ["La", "18h", 0.1599, 0.8401, 0.5776], ["Sb", "9d", 0.5, 0, 0.5], ["Te", "3a", 0, 0, 0], ["Te", "9e", 0.5, 0, 0], ["S", "3b", 0, 0, 0.5]]}}, "values": {"formation_energy_eV_per_atom": -1.807, "energy_above_hull_meV_per_atom": 27, "cohesive_energy_eV_per_atom": 5.26, "band_gap_eV": 0.0, "states_at_fermi_level_per_eV_per_atom": 0.47, "unenhanced_sommerfeld_coefficient_mJ_per_K2_per_mol_of_atoms": 1.1, "density_g_per_cm3": 6.33, "volume_Å3_per_atom": 33.12, "magnetic_order": "none", "formation_energy_with_spin_orbit_eV_per_atom": -1.805, "band_gap_with_spin_orbit_eV": 0.0, "states_at_fermi_level_with_spin_orbit_per_eV_per_atom": 0.47, "dimensions_of_bonding": 3, "is_polar": false, "nearest_neighbours_Å": {"La–S": 3.06, "La–Sb": 3.18, "La–Te": 3.24}, "neighbours": {"La1": "3 Sb at 3.18 Å and 3 Te at 3.24 Å", "La2": "1 S at 3.06 Å, 2 Sb at 3.18 Å and 3 Te (2 at 3.25 and 1 at 3.36 Å) [LaSTe₃, with angles of 86, 88, 92 and 178°]", "Sb": "6 La at 3.18 Å [octahedron, angles 85 to 95°]", "Te1": "6 La at 3.36 Å [TeLa₆ octahedron]", "Te2": "6 La (2 at 3.24 and 4 at 3.25 Å) [TeLa₆ octahedron, angles 84 to 96°]", "S": "6 La at 3.06 Å [SLa₆ octahedron]"}, "lowest_mixture_of_other_formulas": [{"formula": "La2SbTe", "space_group": "R-3m", "share_of_atoms": 0.5, "formation_energy_eV_per_atom": -1.725, "structure_is_by_analogy": true}, {"formula": "La3SbTe2", "space_group": "Immm", "share_of_atoms": 0.375, "formation_energy_eV_per_atom": -1.768, "structure_is_from": "Alexandria"}, {"formula": "LaS", "space_group": "Fm-3m", "share_of_atoms": 0.125, "formation_energy_eV_per_atom": -2.466, "structure_is_from": "the Materials Project"}], "energy_above_that_mixture_meV_per_atom": 27}, "notes_on_the_results": {"notes": ["Through its 3 Te, La1 shares edges with 3 La, and corners with 9 La (La–Te–La 88 to 180°). Through its 3 Te and 1 S, La2 shares edges with 5 La, and corners with 10 La (La–S/Te–La 88 to 180°). That count leaves out Sb.", "No lower state came from starting with parallel or opposed spins."], "on_the_method": {"known_error": "On compounds with a large volume per atom in our tests, it missed measured formation enthalpies by 0.06 eV per atom and volumes by 1.7% on average. Its competing phases and elements may have used any of our builds. Put on one zero, their energies agreed within 0.13 meV per atom in nine of ten, but about one magnetic run in fifty ended in another state."}}, "run_times": {"relaxation_and_ground_state": ["The learned potential PET-MAD, first guess at the structure, which DFT may not use (16 atoms): 9 s on 4 vCPUs (AMD EPYC).", "r²SCAN+rVV10 single point, 2 runs (16 atoms): 20 s (4×4×4 k-mesh, light settings) and 31 s (16 k-points, spin-polarised) on 4 vCPUs (Intel Xeon).", "r²SCAN+rVV10 single point, 9 runs: from 10 s to 59 s (both of those: 16 atoms, 4×4×4 k-mesh, spin-polarised, light settings) on 16 vCPUs, summing to 3.2 min.", "r²SCAN+rVV10 relaxation (16 atoms, 4×4×4 k-mesh, 4 steps): 19 s on 16 vCPUs (Intel Xeon).", "r²SCAN+rVV10 single point with band energies (16 atoms, 108 k-points, bands at 60 k-points): 27 s on 16 vCPUs (Intel Xeon).", "r²SCAN+rVV10 single point with density of states (16 atoms, 50 k-points, 400-point k-mesh for the density of states): 41 s on 16 vCPUs (Intel Xeon).", "r²SCAN+rVV10+SOC single point with density of states (16 atoms, 50 k-points, 400-point k-mesh for the density of states): 68 s on 16 vCPUs (Intel Xeon).", "Together these used 96 vCPU-minutes."]}}